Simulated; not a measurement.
{"formula": "MnRuRh6", "space_group": "P4/mmm", "property": "orbital make-up of the electronic states", "method": {"name": "r²SCAN, with Löwdin's projections of the states", "program": "our DFT code", "known_error": "In our tests on 61 crystals, our DFT code and VASP agreed within 0.05 eV on a centre and 1 point on a share nine times in ten, but another choice of orbitals often changes a share by 10 to 60% of itself, and typically moves a centre by 0.1 eV, or by 0.3 for an early metal's d and 0.7 for a metal's p."}, "notes": ["Our DFT code projects the states on free atoms' orbitals, made orthogonal by Löwdin's method, and our own script averages over energy, so counts and shares are approximate.", "A shell's centre is the mean energy of the middle 80% of its filled states, over all its element's atoms, and its marks are the means around their 10% and 90% points. Its count includes its share of the bonds, so a formally empty shell has one too.", "Energies are from the Fermi level, and states are counted down to −12 eV. A shell may have gaps between its marks, so its centre is a mean and needn't be a level. Weight in a distant band can pull a mark far out, and the centre too.", "Densities of states are of both spins, and are converged to about 5%, except beside narrow peaks and in dips. Those at the Fermi level are averaged over about 0.1 eV, so beside a steep edge they take in its tail.", "The rest of the states lies in shells that aren't named, such as most elements' outer s, or in no orbital, as between the atoms. Most metals' empty p shells aren't projected on, so their neighbours' counts and shares take in part of that weight.", "The remaining notes are on the crystal's structure and ground state.", "r²SCAN can give a metal moments that are too large, or that the real one lacks, and can choose the wrong order."], "structure": {"cell": {"a": 5.374, "c": 3.797}, "sites": [["Mn", "1a", 0, 0, 0], ["Ru", "1c", 0.5, 0.5, 0], ["Rh", "2f", 0, 0.5, 0], ["Rh", "4k", 0.2532, 0.2532, 0.5]], "relaxed_in": "r²SCAN", "starting_structure": "a calculated one from the Alexandria database"}, "values": {"filled_shells": {"Mn 3d": {"electrons_per_atom": 5.5, "centre_eV": -2.95, "lower_mark_eV": -5.0, "upper_mark_eV": -0.9}, "Ru 4d": {"electrons_per_atom": 7.1, "centre_eV": -3.24, "lower_mark_eV": -5.6, "upper_mark_eV": -0.7}, "Rh 4d": {"electrons_per_atom": 8.2, "centre_eV": -3.09, "lower_mark_eV": -5.4, "upper_mark_eV": -0.8}}, "states_at_the_fermi_level_per_eV_per_atom": 0.9, "mean_states_per_eV_per_atom_in_ranges_from_the_fermi_level": {"−1.5 to 0 eV": 1.21, "−0.3 to 0 eV": 0.88, "0 to 0.3 eV": 1.01, "0 to 1.5 eV": 0.97}, "shares_at_the_fermi_level_percent": {"Rh 4d": 68, "Ru 4d": 20, "Mn 3d": 5, "the rest": 7}, "states_at_the_fermi_level_per_eV_per_atom_of_its_element": {"Mn 3d": 0.37, "Ru 4d": 1.43, "Rh 4d": 0.82}}, "ground_state": {"method": "r²SCAN", "program": "our DFT code", "energy_above_hull_meV_per_atom": 13, "magnetic_order": "antiferromagnetic"}, "notes_on_the_results": {"notes": ["Within 1.5 eV of the Fermi level the density of states, per eV and atom and averaged over about 0.1 eV, is highest (1.60) at +0.65 eV. Within 1.5 eV of the Fermi level it is lowest (0.36) at +1.35 eV."]}, "run_times": {"this_property": ["Our DFT code, r²SCAN single point with density of states (16 atoms, 252 k-points, 1,224-point k-mesh for the density of states, spin-polarised): 70 s on 16 vCPUs (AMD EPYC)."]}}